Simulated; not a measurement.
{"film": "MoSi2", "face": "tetragonal MoSi₂(110)", "precursor": "MoO2Cl2", "co_reactants": ["SiH4"], "about": "A calculated cycle of thermal atomic layer deposition (ALD), in growth on one face of the film itself, so it says nothing of nucleation on another material. Its values are calculated, and use a measurement only where they say so. The precursor and the process may never have been tried, and volatility wasn't calculated. * marks an adsorbed species, (g) a gas and (s) a solid. Formulas show which atoms are joined, and no multiple bonds.", "caveat": "In rev-vdW-DF2's tests of this slab with Cl, CO and an adatom, a finer k-mesh than the energies' moved an energy of adsorption by up to 0.005 eV (0.2%), a wider cell (where the site was the same) by 0.007 eV (0.3%), and more held layers by 0.04 eV (2.1%), where the percentages are of those energies' mean size. The film is taken to be this form of the crystal, though it may grow in another, or be amorphous.", "series": ["Thermal ALD on tetragonal MoSi₂(110) with SiH4, in which the metal's precursor changes", "Thermal ALD on tetragonal MoSi₂(110) from MoO2Cl2, in which the co-reactant changes", "Thermal ALD from MoO2Cl2 and SiH4, in which the film or its face changes"], "conditions": "MoO2Cl2 at 10 Pa for 2 s, then SiH4 at 100 Pa for 10 s, each followed by 5 s in vacuum.", "method": {"slab": "The slab was cut from the crystal at rev-vdW-DF2's lattice (a = 3.215, c = 7.867 Å), and is 6.8 Å thick, with its lowest 50% of atoms held and Mo and Si outermost. In rev-vdW-DF2 its surface energy is 8% above that of the lowest face that was tried, (112), at chemical potentials midway between those of the film's equilibria with its two neighbouring solids.", "dft": "Plane-wave PAW DFT in our DFT code. Each adsorbed fragment and each step was calculated alone on a slab about 11 to 14 Å wide. Learned potentials proposed poses and paths, and rev-vdW-DF2 gave the structures and the adsorbates' harmonic vibrations. r²SCAN+rVV10, optB88-vdW and RPBE are single points on those. optB88-vdW is close kin to rev-vdW-DF2, so their agreement shows little. RPBE has no dispersion, and can leave a molecule unbound on those structures, which acts as a false barrier to its landing, so its kinetics means little for bulky precursors.", "network": "The steps were listed by rule: the loss of each ligand, the scissions of small fragments, chosen transfers of H and of ligands, and the ways to volatile products. A step outside that list may be faster. A metal complex or silane that any of our cycles doses is taken only in the pose in which it lands, even where a step makes it on the face. Some have a form that is lower by 0.2 to about 2 eV, so such a step can be far too slow.", "rates": "Harmonic transition-state theory, on the adsorbates' own modes less a saddle's lowest, with those under 50 cm⁻¹ raised to that, and ideal gases with their full entropy. There's no tunnelling, and equivalent paths count once. Diffusion and a molecule's landing in its adsorbed state are assumed to have no barrier. An atom joins or leaves a solid, with no barrier, as a bare adatom. On a flat face a lone one usually lies well above the solid, so the last ligand may leave more easily at a real step or island. A metal atom can also do so with one of the face's O, as at a kink, and in a further run with one halogen. Either can give etching, which may or may not be real. Where DFT's layers of a compound film's own elements, or of Al or Zn, gather into islands, atoms also pass straight between those and the solids, which can speed etching as well as growth, though a step's values are a lone adatom's. Other atoms first have to leave theirs.", "simulation": "Our own mean-field rate equations, with 15 sites a nm² and nothing fitted to measurements, ran from the clean face for up to 100 cycles. Residues can go on building up for thousands, so even a growth that isn't marked as still changing may later fall, or stop. By-products never return, one with a metal, Si or B but no C or H leaves no faster than its vapour pressure in that functional allows (where it isn't also a reactant, and the calculated solids and 100 Pa of O2 can make it up; RPBE's is often many powers of ten above the others', and can give false etching), and the face keeps its structure. In a cycle, residues stay on top and block the face, and a solid that their chemical potentials favour is only noted. The precursor was also run by itself, on the steps that all its cycles on this face share, and once more with its metal's carbides, nitrides, oxides and phosphides free to grow and one atomic layer of the film within reach. Any carbon of its own can also become graphite, with no barrier, in a third such run, and in no other. In those three its own O, and its N except on a nitride, are crowded as its other fragments are. No other solid has a surface of its own, so the model can miss the growth of an oxide that ends a real window. The cycles ended sooner only where they repeated exactly, or were very slow to integrate. Any others are marked as still changing if their deposit varied by over 5% plus 0.005 atoms a nm² in the last 30, unless they swing. A swing's mean can depend on the time steps. The metal and each calculated compound of the film's two elements can grow, with no barrier to nucleation or to mixing, though a bare metal atom reaches a compound only through its pure solid, and one atomic layer of the earlier film can react in each cycle, or in the whole of a reactant's run by itself. Many windows rest on that depth. Si or B that nothing takes up stays adsorbed, so its dose limits itself by assumption. Bare foreign adatoms that are under 1e-20 a site name no solid, unless the face also holds islands of them, or bare carbon chains.", "crowding": "A fragment's binding weakens as in DFT's layers of it, or of one with the same two or more atoms other than H, and steeply beyond the densest, which a small cell can make too sharp for a large ligand. Any other, and NH3, is raised by the layer's spreading pressure times its van der Waals footprint, and if it's volatile by at most its binding. Any attraction in DFT's layers is left out, unless single atoms gather into islands. A gas with a calculated vapour pressure counts as volatile above 1e-4 Pa, a sharp switch that can itself start or stop the growth. Only this cycle's own layers lend their curves, so another cycle on this face may crowd the same fragment differently. A molecule that may lie on top of the layer takes almost no room, so one that evaporates slowly can pile up past a layer. A metal complex's saddle is raised as its reactants are, and any other by the mean of its two sides. There are no hydrogen bonds between unlike species, so NH3 and H2O are hindered too much. In 5678 of our rev-vdW-DF2 calculations of a fragment or a saddle in a layer of another, made after this rule was chosen, the mean rise was 0.52 eV, and 0.80 eV by this rule, whose mean error was 0.50 eV (77% of the rises' mean size). 40% of those layers were of O, CO, Cl or F, and 75% on pure metals. A full layer can jam, since a step's products need their whole size in it, which can give a false lack of growth. Growth can be very sensitive to those sizes: making one residue 7% smaller cut one cycle's a hundredfold, and giving fragments that differ only in H their own sizes, in place of one, moved some onsets by over 200 K, in several functionals alike. The model also assumes that H crowds only H, that bare metal atoms crowd only each other, that a co-reactant's own O, N, halogen, Si, B, Al or Zn species crowd only each other (but for O beside a halide or oxide precursor), and that all the rest crowd each other. In DFT's layers those groups do crowd each other. The assumption stands in for a real layer's defects and for reactions on top of it, so the groups' amounts can add up to more than a real face holds. One further run has a single group."}, "checks_against_measurements": ["This model missed our pass mark against published processes (70% of each outcome right, and temperatures within 50 K, better than guessing their median and 75% in order). So did an earlier version, whose cases guided its changes. It ran at its own doses, on flat faces, and is fitted to no case, but wasn't built blind to any. Growth counted, self-limited or not, at any temperature that the paper tried, unless one foreign solid stayed favoured. The figures are rev-vdW-DF2's. Its new cases are too few for a pass. Of 6 processes that grew the metal, it grew it in 3, but all of those are just old cases with one more dose. In 6 that grew an oxide or a nitride, it grew no metal, but nothing else either. For 7 precursors, its temperatures of decomposition were a mean 219 K from the published ones (42% of the absolute temperature; +162 K with its sign), or 120 K (23%; +40 K) if their carbon can become graphite, against 85 K for guessing their median. Many of the published ones are only upper bounds, and one is disputed. On the old cases, which are no test of the changes, it grew the metal in 19 of the 24 that did (RPBE in 4, and rev-vdW-DF2 in 2 if every adsorbate crowds every other), and wrongly in 3 of the 11 that didn't. It was off by 78 K (16%; +58 K) in 18 lowest reported temperatures of growth, against 47 K for guessing, and by 267 K (50%; +255 K) in 8 of decomposition, or 126 K (24%; +37 K) with graphite, against 86 K. Temperatures outside 50 to 650 °C count as those ends, and without graphite 9 of the 15 precursors didn't decompose below 650 °C. Most of the processes that grew the metal burn the ligands of Ru, Rh or Ir, and none confirms the model's growth from a chloride, or of a silicide or an aluminide.", "The model also missed our pass mark on published processes for Co, Cu, Ni, Pt, W and four nitrides, with no silicide or aluminide among them. They were listed beforehand, but the model was then changed after runs on closely related cycles, and a few weren't calculated. In rev-vdW-DF2 it grew the metal in 13 of 15 that did (7 if every adsorbate crowds every other, and 4 in RPBE), though two of those were only a Cu precursor's own decomposition. The count stayed at 13 until more of nitrogen's steps were added, which made it 14, but that came after these results had been seen, so the gain is no test. It grew the metal in just 2 of 12 more that had been set aside as poorer tests. It grew a conducting nitride in 2 of 10 that did, and only from 450 °C. Of 28 that gave an oxide, another nitride or nothing, it wrongly grew the conductor in 11 (4 with that crowding), and nothing in 14. With O₂ or O₃ as the only co-reactant, all 12 processes of Co, Cu, Ni and W really gave oxides, but it gave the metal in 7. It was off by a mean 122 K (23% of the absolute temperature; +89 K with its sign) in 11 lowest reported temperatures of growth, most of all on the nitrides, against 79 K for guessing their median. In 11 temperatures of decomposition, many only bounds and none on Cu or Ni, it was off by 264 K (51%; +264 K), or 135 K (26%; +84 K) with graphite, against 66 K. Those figures count as 650 °C the 2 that didn't grow below that, and the 7 that didn't decompose (1 with graphite).", "Against the tabulated enthalpies of 26 whole reactions of 12 precursors (halides, carbonyls and RuO₄), for each molecule of precursor, the mean absolute error was 1.57 eV (47% of the mean size) in rev-vdW-DF2, 1.59 (47%) in r²SCAN+rVV10, 1.94 (57%) in optB88-vdW and 1.76 (52%) in RPBE. Every one was too far uphill in every method, so the methods' spread doesn't show this error. VASP repeated three of them in all but RPBE, and was a further 0.05 to 0.36 eV uphill (2% to 13% of the error). In rev-vdW-DF2, 93 differences between them of over 0.3 eV (5.1 on average) were 15% off, and 95% had the right sign. So rev-vdW-DF2 missed our pass mark (0.5 eV and 15%). For 3 that burn two precursors' ligands, the mean absolute error was 5.53 eV (8.9% of the mean size) in rev-vdW-DF2, 4.46 (7.1%) in r²SCAN+rVV10, 5.67 (9.1%) in optB88-vdW and 4.88 (7.8%) in RPBE. So rev-vdW-DF2 missed our pass mark (the same).", "Against 15 barriers of small molecules on Ru, Rh, Ir and NiAl, derived from measurements (three are those of functionals that match molecular beams, one of them RPBE), the mean absolute error was 0.41 eV (46% of the mean size) in rev-vdW-DF2, 0.50 (55%) in r²SCAN+rVV10, 0.35 (39%) in optB88-vdW and 0.16 (18%) in RPBE. On average rev-vdW-DF2 put the 7 from the gas 0.56 eV (77%) too low, the 5 splittings on the surface 0.29 eV (31%) too low and the 3 recombinations 0.28 eV (22%) too high. In rev-vdW-DF2, 29 differences between them of over 0.2 eV (0.87 on average) were 58% off, and 86% had the right sign. So rev-vdW-DF2 missed our pass mark (0.2 eV and 25%, with differences under 50% off and 85% right in sign). RPBE met it. Trends between faces are barely tested. No measured case had a halogen, a precursor or a large ligand, or was on Mo or a silicide.", "Against 9 binding energies of H, O and small molecules on Ru, Rh and Ir, derived from measurements, the mean absolute error was 0.33 eV (29% of the mean size) in rev-vdW-DF2, 0.49 (43%) in r²SCAN+rVV10, 0.33 (29%) in optB88-vdW and 0.29 (25%) in RPBE. In rev-vdW-DF2, all of them were too strong. RPBE's error is mostly that of NH₃ and two alkanes, which it binds too weakly or not at all. In rev-vdW-DF2, 7 differences between them of over 0.2 eV (0.61 on average) were 25% off, and 100% had the right sign. So rev-vdW-DF2 missed our pass mark (0.2 eV and 25%, with differences under 50% off and 85% right in sign). Trends between faces are barely tested. No measured case had a halogen, a precursor or a large ligand, or was on Mo or a compound."], "this_network": {"fragments": 45, "steps": {"with a saddle": 63, "with no saddle on their lowest proposed path": 3, "with an estimated top": 4, "dropped, since a fragment of theirs falls apart by itself": 1}, "layers": 9}, "how_steps_are_given": "Each functional's list is the reaction energy and the barrier (electronic, in eV), and log10 of the rate constant per second at 200, 300 and 400 °C. All are for the bare face, and count from reactants that lie apart, so crowding changes them. A rate is the constant times each reactant's coverage, and a landing's is for one site at its dose's pressure. The bonds and the prefactor are rev-vdW-DF2's, and the prefactor goes with the electronic barrier at 300 °C. The lists of fastest steps rank only scissions, chosen transfers and desorption, and not additions or most other reverse steps, which may be faster.", "cycle": {"simulation": "rev-vdW-DF2's at 575 °C", "outcome": "self-limited growth, with solid SiO2 favoured", "its last cycle's balance for each Mo atom, to two figures, without traces but with side reactions, which an endless supply of gas can make huge": "2.3 MoO2Cl2(g) + 5.7 SiH4(g) → MoSi2(s) + 1.3 MoO2Cl(g) + 1.6 SiCl2(g) + 2 SiO(g) + 11 H2(g)", "doubt": "For its gases to leave at 575 °C, the model's crowding has to weaken their binding: MoO2Cl's by at least 1.1 eV. On a real face they may stay, or react in another way.", "route": "One closed route along that cycle's net flows, for one unit of MoSi2. Others run beside it, so its net reaction needn't be the balance.", "net": {"reaction": "MoO2Cl2(g) + 5 SiH4(g) → MoSi2(s) + SiCl2(g) + 2 SiO(g) + 10 H2(g)", "electronic energy, and free energy at 200, 300 and 400 °C with each gas at 1 bar, in eV": {"rev-vdW-DF2": [1.11, -3.15, -3.95, -4.77], "r²SCAN+rVV10": [2.07, -2.19, -2.99, -3.81], "optB88-vdW": [1.67, -2.59, -3.39, -4.21], "RPBE": [1.98, -2.28, -3.08, -3.9]}, "agreement": "The functionals agree on the sign at 300 °C, where they differ by up to 0.96 eV, or 29% of its mean size.", "by_other_methods": {"about": "Enthalpy at 298 K, partly from measurement. The gases and the solid's free atoms are in each method, in Gaussians, with rev-vdW-DF2's vibrations. The atoms condense by their elements' measured enthalpies of sublimation (CRC Handbook, 2000), and a compound forms from its elements in rev-vdW-DF2. It has no spin–orbit coupling, whose lowering of a heavy atom would put deposition further downhill. No rate or simulation uses it. Against the tabulated enthalpies of 12 reductions of gaseous halides and oxides by H₂, the mean absolute error was 0.46 eV (20% of the mean size) in ωB97M-V, 0.55 (23%) in ωB97M(2) and 0.35 (15%) in CCSD(T). So ωB97M-V missed our pass mark (0.5 eV and 15%). On the 26 reactions by which the slabs' methods were checked, the mean absolute error was 0.72 eV (21% of the mean size) in ωB97M-V, 0.85 (25%) in ωB97M(2) and 0.32 (9.4%) in CCSD(T). On the 3 that burn ligands, the mean absolute error was 1.68 eV (2.7% of the mean size) in ωB97M-V, 1.68 (2.7%) in ωB97M(2) and 0.32 (2.1%) in CCSD(T) (on the 1 that gave a value). No scored case had Rh or Ir.", "enthalpy_at_25_°C_eV": {"CCSD(T)": -0.2, "ωB97M-V": -0.52, "ωB97M(2)": 0.43}}}, "doses": [{"dose": "MoO2Cl2", "sum": "MoO2Cl2(g) + 3 Si* → MoSi2(s) + SiCl2(g) + 2 O*", "steps": [{"step": "MoO2Cl2(g) → MoO2Cl2*", "rev-vdW-DF2": [-3.71, 0.0, 3.8, 3.7, 3.7], "r²SCAN+rVV10": [-3.93, 0.0, 3.8, 3.7, 3.7], "optB88-vdW": [-3.74, 0.0, 3.8, 3.7, 3.7], "RPBE": [-1.93, 0.0, 3.8, 3.7, 3.7]}, {"step": "MoO2Cl2* + Si* → MoO2Cl* + SiCl*", "rev-vdW-DF2": [0.48, 0.91, 4.2, 5.8, 7.0], "r²SCAN+rVV10": [0.49, 1.09, 2.2, 4.2, 5.6], "optB88-vdW": [0.53, 0.93, 3.9, 5.6, 6.9], "RPBE": [0.11, 0.74, 5.9, 7.3, 8.2], "bonds_at_the_saddle": "Mo–Cl 3.96 Å, Cl–Si 2.72 Å", "log10_prefactor": 13.8}, {"step": "MoO2Cl* → MoO2* + Cl*", "rev-vdW-DF2": [0.03, 4.3, 5.7, 6.8], "r²SCAN+rVV10": [0.03, 0.91, 3.0, 4.7, 5.9], "optB88-vdW": [0.0, 0.76, 4.6, 6.0, 7.0], "RPBE": [0.0, 0.87, 3.4, 5.0, 6.2], "bonds_at_the_saddle": "Mo–Cl 3.81 Å", "log10_prefactor": 12.7}, {"step": "MoO2* → MoO* + O*", "rev-vdW-DF2": [0.91, 1.41, -2.4, 0.2, 2.0], "r²SCAN+rVV10": [0.89, 1.49, -3.2, -0.5, 1.5], "optB88-vdW": [0.9, 1.4, -2.3, 0.3, 2.1], "RPBE": [0.95, 1.43, -2.7, 0.0, 1.9], "bonds_at_the_saddle": "Mo–O 3.11 Å", "log10_prefactor": 12.6}, {"step": "SiCl* + Cl* → SiCl2*", "rev-vdW-DF2": [0.3, 0.42, 7.6, 8.4, 9.0], "r²SCAN+rVV10": [0.27, 0.44, 7.5, 8.3, 8.9], "optB88-vdW": [0.32, 0.44, 7.5, 8.3, 8.8], "RPBE": [0.35, 0.5, 6.8, 7.7, 8.4], "bonds_at_the_saddle": "Cl–Si 2.73 Å", "log10_prefactor": 12.2}, {"step": "SiCl2* → SiCl2(g)", "rev-vdW-DF2": [2.53, 2.53, -8.9, -4.4, -1.3], "r²SCAN+rVV10": [2.92, 2.92, -13.1, -7.8, -4.2], "optB88-vdW": [2.46, 2.46, -8.2, -3.8, -0.8], "RPBE": [1.74, 1.74, -0.6, 2.5, 4.6], "log10_prefactor": 17.8}, {"step": "MoO* → Mo(s) + O*, as at a kink, with no saddle by assumption", "reaction_energy_eV": {"rev-vdW-DF2": -1.71, "r²SCAN+rVV10": -1.83, "optB88-vdW": -1.65, "RPBE": -1.53}}, {"step": "1/2 Mo(s) + Si* → 1/2 MoSi2(s)", "times": "2", "reaction_energy_eV": {"rev-vdW-DF2": -0.36, "r²SCAN+rVV10": -0.43, "optB88-vdW": -0.25, "RPBE": -0.44}}]}, {"dose": "SiH4", "sum": "5 SiH4(g) + 2 O* → 2 SiO(g) + 10 H2(g) + 3 Si*", "steps": [{"step": "SiH4(g) → SiH4*", "times": "5", "rev-vdW-DF2": [-1.29, 0.0, 5.2, 5.1, 5.1], "r²SCAN+rVV10": [-1.41, 0.0, 5.2, 5.1, 5.1], "optB88-vdW": [-1.13, 0.0, 5.2, 5.1, 5.1], "RPBE": [-0.62, 0.0, 5.2, 5.1, 5.1]}, {"step": "SiH4* → SiH3* + H*", "times": "5", "rev-vdW-DF2": [0.03, 0.03, 12.8, 12.9, 12.9], "r²SCAN+rVV10": [0.13, 0.13, 11.9, 12.3, 12.5], "optB88-vdW": [-0.03, 0.02, 12.8, 12.9, 12.9], "RPBE": [0.02, 0.03, 12.7, 12.8, 12.8], "bonds_at_the_saddle": "Si–H 2.40 Å", "log10_prefactor": 13.1}, {"step": "SiH3* → SiH2* + H*", "times": "5", "rev-vdW-DF2": [-0.27, 0.22, 11.5, 11.8, 12.1], "r²SCAN+rVV10": [-0.34, 0.22, 11.4, 11.8, 12.0], "optB88-vdW": [-0.21, 0.26, 11.0, 11.4, 11.7], "RPBE": [-0.18, 0.23, 11.3, 11.7, 12.0], "bonds_at_the_saddle": "Si–H 2.51 Å", "log10_prefactor": 13.7}, {"step": "SiH2* → SiH* + H*", "times": "5", "note": "Its top isn't a converged saddle, but is held where a learned potential's was.", "rev-vdW-DF2": [0.09, 0.1, 12.3, 12.4, 12.5], "r²SCAN+rVV10": [0.13, 0.13, 12.1, 12.3, 12.4], "optB88-vdW": [0.07, 0.11, 12.2, 12.3, 12.5], "RPBE": [0.11, 0.11, 12.2, 12.4, 12.5], "log10_prefactor": 13.3}, {"step": "SiH* → Si* + H*", "times": "5", "rev-vdW-DF2": [-0.04, 0.19, 11.4, 11.7, 11.9], "r²SCAN+rVV10": [0.05, 0.3, 10.2, 10.7, 11.0], "optB88-vdW": [-0.04, 0.2, 11.3, 11.6, 11.8], "RPBE": [0.06, 0.26, 10.6, 11.1, 11.3], "bonds_at_the_saddle": "Si–H 2.08 Å", "log10_prefactor": 13.3}, {"step": "Si* + O* → SiO*", "times": "2", "rev-vdW-DF2": [0.74, 4.7, 6.1, 7.1], "r²SCAN+rVV10": [0.59, 0.87, 3.3, 5.0, 6.1], "optB88-vdW": [0.44, 0.73, 4.9, 6.2, 7.2], "RPBE": [0.5, 0.74, 4.7, 6.1, 7.0], "bonds_at_the_saddle": "O–Si 2.34 Å", "log10_prefactor": 12.6}, {"step": "SiO* → SiO(g)", "times": "2", "rev-vdW-DF2": [2.4, 2.4, -8.1, -3.8, -0.8], "r²SCAN+rVV10": [2.69, 2.69, -11.1, -6.3, -2.9], "optB88-vdW": [2.33, 2.33, -7.4, -3.2, -0.3], "RPBE": [1.72, 1.72, -0.8, 2.2, 4.3], "log10_prefactor": 17.3}, {"step": "2 H* → H2*", "times": "10", "rev-vdW-DF2": [-0.14, 0.15, 11.0, 11.3, 11.5], "r²SCAN+rVV10": [-0.21, 0.1, 11.5, 11.7, 11.8], "optB88-vdW": [-0.1, 0.22, 10.3, 10.7, 11.0], "RPBE": [-0.2, 0.11, 11.4, 11.6, 11.8], "bonds_at_the_saddle": "H–H 1.38 Å", "log10_prefactor": 12.6}, {"step": "H2* → H2(g)", "times": "10", "rev-vdW-DF2": [0.61, 0.61, 8.6, 9.6, 10.3], "r²SCAN+rVV10": [0.69, 0.69, 7.7, 8.9, 9.7], "optB88-vdW": [0.55, 0.55, 9.3, 10.1, 10.7], "RPBE": [0.38, 0.38, 11.1, 11.6, 12.0], "log10_prefactor": 15.0}]}]}, "competing_reactions": {"fastest_steps_of_each_reactant_and_ligand": {"MoO2Cl2*": [{"step": "MoO2Cl2* → MoO2Cl* + Cl*, with no saddle by assumption", "note": "Many starts of MoO2Cl2* fell apart as they relaxed on the learned potential PET-MAD, so the simulation lets it split and rejoin with no saddle, beside any path that has one. DFT didn't test that.", "reaction_energy_eV": {"rev-vdW-DF2": 0.06, "r²SCAN+rVV10": 0.14, "optB88-vdW": 0.08, "RPBE": -0.08}}, {"step": "MoO2Cl2* → MoO2Cl* + Cl*", "rev-vdW-DF2": [0.06, 0.29, 10.2, 10.8, 11.1], "r²SCAN+rVV10": [0.14, 0.37, 9.3, 10.0, 10.5], "optB88-vdW": [0.08, 0.31, 10.0, 10.5, 10.9], "RPBE": [-0.08, 0.27, 10.5, 10.9, 11.3], "bonds_at_the_saddle": "Mo–Cl 3.23 Å", "log10_prefactor": 13.3}, {"step": "MoO2Cl2* → MoOCl2* + O*", "rev-vdW-DF2": [-0.3, 0.36, 9.5, 10.1, 10.6], "r²SCAN+rVV10": [-0.39, 0.31, 9.9, 10.5, 10.9], "optB88-vdW": [-0.31, 0.41, 8.9, 9.6, 10.1], "RPBE": [-0.09, 0.4, 9.0, 9.7, 10.2], "bonds_at_the_saddle": "Mo–O 2.28 Å", "log10_prefactor": 13.2}, {"step": "MoO2Cl2* → MoO2Cl2(g)", "rev-vdW-DF2": [3.71, 3.71, -20.1, -13.4, -8.7], "r²SCAN+rVV10": [3.93, 3.93, -22.6, -15.4, -10.4], "optB88-vdW": [3.74, 3.74, -20.5, -13.7, -9.0], "RPBE": [1.93, 1.93, -1.2, 2.2, 4.6], "log10_prefactor": 19.2}], "SiH4*": [{"step": "SiH4* → SiH3* + H*", "values": "as above"}, {"step": "SiH4* → SiH4(g)", "rev-vdW-DF2": [1.29, 1.29, 1.9, 4.3, 5.9], "r²SCAN+rVV10": [1.41, 1.41, 0.6, 3.2, 5.0], "optB88-vdW": [1.13, 1.13, 3.5, 5.6, 7.1], "RPBE": [0.62, 0.62, 9.0, 10.2, 10.9], "log10_prefactor": 15.6}, {"step": "SiH4* + Cl* → SiH3* + HCl*", "rev-vdW-DF2": [1.2, 1.2, 0.2, 2.4, 3.9], "r²SCAN+rVV10": [1.29, 1.29, -0.7, 1.7, 3.4], "optB88-vdW": [1.21, 1.21, 0.0, 2.2, 3.7], "RPBE": [1.12, 1.12, 0.5, 2.6, 4.1], "bonds_at_the_saddle": "Si–H 2.38 Å, H–Cl 1.34 Å", "log10_prefactor": 12.9}]}, "the_precursor_alone": {"about": "One dose and purge of the precursor on the clean face at 400 °C, in rev-vdW-DF2's simulation.", "gases_given_off_less_taken_up_per_nm2": {"MoO2Cl2(g)": -9.1, "SiCl4(g)": 4.1, "MoOCl3(g)": 0.54}, "left_on_each_nm2": {"O*": 17, "SiO*": 0.75}, "doubt": "For its gases to leave at 400 °C, the model's crowding has to weaken their binding: MoOCl3's by at least 1.8 eV. On a real face they may stay, or react in another way.", "one_of_its_routes": "1/2 MoSi2(s) + MoO2Cl2(g) → 1/2 Mo3Si(s) + 1/2 SiCl4(g) + 2 O*", "steps": [{"step": "MoO2Cl2(g) → MoO2Cl2*", "values": "as above"}, {"step": "MoO2Cl2* → MoO2Cl* + Cl*, with no saddle by assumption", "values": "as above"}, {"step": "MoO2Cl* → MoO2* + Cl*", "values": "as above"}, {"step": "MoO2* → MoO* + O*", "values": "as above"}, {"step": "MoO* → Mo(s) + O*, as at a kink, with no saddle by assumption", "values": "as above"}, {"step": "3/5 MoSi2(s) → 1/5 Mo3Si(s) + Si*", "times": "5/6", "reaction_energy_eV": {"rev-vdW-DF2": 0.26, "r²SCAN+rVV10": 0.3, "optB88-vdW": 0.15, "RPBE": 0.34}}, {"step": "5/3 Mo(s) + Si* → 1/3 Mo5Si3(s)", "times": "3/5", "reaction_energy_eV": {"rev-vdW-DF2": -0.68, "optB88-vdW": -0.56, "RPBE": -0.77}}, {"step": "3/4 Mo5Si3(s) → 5/4 Mo3Si(s) + Si*", "times": "4/15", "reaction_energy_eV": {"rev-vdW-DF2": 0.4, "r²SCAN+rVV10": 0.45, "optB88-vdW": 0.32, "RPBE": 0.5}}, {"step": "Cl* + Si* → SiCl*", "times": "1/2", "rev-vdW-DF2": [0.42, 7.7, 8.5, 9.1], "r²SCAN+rVV10": [0.35, 0.54, 6.9, 7.9, 8.6], "optB88-vdW": [0.45, 0.48, 7.5, 8.4, 9.0], "RPBE": [0.19, 0.48, 7.5, 8.4, 9.0], "bonds_at_the_saddle": "Si–Cl 2.66 Å", "log10_prefactor": 12.6}, {"step": "SiCl* + Cl* → SiCl2*", "times": "1/2", "values": "as above"}, {"step": "SiCl2* + Cl* → SiCl3*", "times": "1/2", "rev-vdW-DF2": [0.19, 0.24, 10.2, 10.6, 10.9], "r²SCAN+rVV10": [0.36, 0.37, 8.8, 9.5, 10.0], "optB88-vdW": [0.2, 0.2, 10.5, 10.9, 11.2], "RPBE": [0.32, 0.32, 9.3, 10.0, 10.4], "bonds_at_the_saddle": "Si–Cl 2.83 Å", "log10_prefactor": 12.7}, {"step": "SiCl3* + Cl* → SiCl4*", "times": "1/2", "rev-vdW-DF2": [0.75, 4.3, 5.7, 6.7], "r²SCAN+rVV10": [0.47, 0.72, 4.6, 5.9, 6.9], "optB88-vdW": [0.45, 0.73, 4.5, 5.9, 6.9], "RPBE": [0.51, 0.75, 4.3, 5.7, 6.7], "bonds_at_the_saddle": "Si–Cl 4.05 Å", "log10_prefactor": 12.3}, {"step": "SiCl4* → SiCl4(g)", "times": "1/2", "rev-vdW-DF2": [1.82, 1.82, -3.1, 0.2, 2.4], "r²SCAN+rVV10": [1.62, 1.62, -0.9, 1.9, 3.9], "optB88-vdW": [1.85, 1.85, -3.3, -0.1, 2.2], "RPBE": [0.37, 0.37, 12.5, 13.0, 13.1], "log10_prefactor": 16.2}]}, "by_thermodynamics": {"about": "Each reactant's most favourable overall reaction by itself or with the film, whatever its rate, among the calculated solids and this network's gases, by rev-vdW-DF2's free energy at 300 °C.", "MoO2Cl2": {"reaction": "3/2 MoSi2(s) + MoO2Cl2(g) → 1/2 Mo5Si3(s) + SiO2(s) + 1/2 SiCl4(g)", "electronic energy, and free energy at 200, 300 and 400 °C with each gas at 1 bar, in eV": {"rev-vdW-DF2": [-4.23, -3.56, -3.43, -3.3], "r²SCAN+rVV10": [-4.87, -4.19, -4.06, -3.94], "optB88-vdW": [-4.54, -3.86, -3.73, -3.61], "RPBE": [-3.18, -2.5, -2.37, -2.25]}, "agreement": "The functionals agree on the sign at 300 °C, where they differ by up to 1.69 eV, or 50% of its mean size."}, "SiH4": {"reaction": "SiH4(g) → Si(s) + 2 H2(g)", "electronic energy, and free energy at 200, 300 and 400 °C with each gas at 1 bar, in eV": {"rev-vdW-DF2": [-0.24, -0.74, -0.84, -0.94], "r²SCAN+rVV10": [-0.18, -0.69, -0.78, -0.88], "optB88-vdW": [-0.2, -0.7, -0.8, -0.9], "RPBE": [0.0, -0.51, -0.6, -0.7]}, "agreement": "The functionals agree on the sign at 300 °C, where they differ by up to 0.24 eV, or 32% of its mean size."}}, "decomposition_in_the_gas": {"method": "Single points in Gaussian bases in our DFT code, on PBE0-D3(BJ) structures, for the single steps that a search with the learned potential OrbMol-v2 found likeliest. Saddles have transition-state theory's rates, and bonds that break without one a ceiling, from rejoining at every collision. The rates are for 10 Pa of the vapour in 100 Pa of N2, and are forward ones alone, so less is lost where the products rejoin. Surfaces, chains and routes of several steps aren't counted, and can be far faster. Against 5 measured rates of silanes' and aluminium alkyls' eliminations at high pressure, the rates were off by a mean factor of 18.1 in ωB97M-V, 19.8 in PBE0-D3(BJ) and 86.0 in r²SCAN-D4. As free-energy barriers, in ωB97M-V, 8 differences between them of over 0.2 eV (0.68 on average) were 29% off, and 100% had the right sign. So ωB97M-V missed our pass mark (tenfold, with differences under 50% off and 85% right in sign). No transition metal's rate was checked, nor the slowing at low pressure. These rates aren't in the simulation.", "MoO2Cl2": {"fastest_at_400_°C": "MoO2Cl2 → MoO2Cl + Cl", "log10 of a ceiling on the calculated channels' forward rate per second at 200, 300 and 400 °C": {"ωB97M-V": [-27.8, -20.4, -15.4], "PBE0-D3(BJ)": [-28.8, -21.3, -16.1], "r²SCAN-D4": [-30.6, -22.7, -17.2], "ωB97M(2)": [-29.0, -21.4, -16.2], "CCSD(T)": [-27.8, -20.5, -15.4]}}, "SiH4": {"fastest_at_400_°C": "SiH4 → SiH2 + H2", "doubts": ["This molecule is one of the check's. At 837 °C and high pressure, ωB97M-V's rate for single molecules is 7.4 times too slow."], "log10 of the calculated channels' forward rate per second at 200, 300 and 400 °C": {"ωB97M-V": [-13.9, -9.4, -6.3], "PBE0-D3(BJ)": [-14.8, -10.2, -6.9], "r²SCAN-D4": [-15.2, -10.5, -7.2], "ωB97M(2)": [-14.9, -10.2, -7.0], "CCSD(T)": [-14.4, -9.8, -6.7]}}}}, "simulated_growth": {"about": "Simulated every 25 °C. Growth is the metal's atoms a nm² in the last cycle, and counts from 0.15. It's unlimited, as in chemical vapour deposition, if it's over 30 or if a dose of the precursor by itself still deposits over a quarter as much after 200 to 1,900 s of it, on the shared steps, which lack any traps or routes that this cycle's add. That deposit may then still be changing, by tenfold or more. What one reactant deposits otherwise is named at about that share, and etching is a net loss of the metal. Such rates assume an endless supply of gas. Self-limited growth needn't be saturated, since the cycle may clear the residues that stop a reactant by itself. A window is where growth is self-limited, the metal's share of the deposit is within 9 at.% of the film's, the precursor doesn't go on depositing with its residues, and no foreign solid is named. One is named only if it's favoured at the end of every dose (in unlimited growth, of the precursor's), among the elements and the incomplete set of compounds, nearly all binary, that were calculated. The face also has to hold over one atom a nm² of each of its foreign elements, even if only in whole ligands, so a solid may be favoured within a window too. Of several, the one that gains most for each of its atoms is named, though another may be more stable. Where the cycles swing, and no solid passes that test in all of them, one that passes it in over half of them is named. All four functionals put every checked deposition from a halide, a carbonyl or RuO4 too far uphill, by about half of its enthalpy's mean size, so a lack of growth, or etching, may be false even where they agree.", "doubt": "SiO leaves as fast as its vapour pressure in the model allows at 550 to 650 °C in rev-vdW-DF2; 550 to 650 °C in optB88-vdW; 425 to 550 °C in RPBE. That rate is an upper bound, and the pressure can be several powers of ten off, so any etching, onset or end of growth there is unsure. At 400 °C in RPBE the cycles don't settle, but swing, and their mean is given. Such swings need the model's uniform layer, and may not be real.", "rev-vdW-DF2": {"outcomes": {"50 to 550 °C": "no growth of MoSi2, with solid SiO2 favoured", "575 to 625 °C": "self-limited growth, with solid SiO2 favoured", "650 °C": "self-limited growth, with solid SiO2 favoured; a dose converts or removes nearly all of the main solid within reach, so the amounts may depend on that assumed depth"}, "°C": [100, 150, 200, 250, 300, 350, 400], "Mo in a cycle": [0, 0, 0.025, 0, 0, 0, 0], "Si in a cycle": [0, 0, 0.05, 0, 0, 0, 0], "Mo from the precursor alone": [0, 0, 0.017, 0.01, 0, 0, 0], "still_changing_in_the_last_cycle": "200 to 225 °C", "earlier_cycles_that_did_grow_where_the_last_doesn't,_if_ten_or_more": {"225 °C": 21, "250 °C": 10}, "at_400_°C_where_the_cycles_give_no_growth": {"left_on_each_nm2": {"O*": 17, "Si*": 14, "SiO*": 0.45}}}, "r²SCAN+rVV10": {"outcomes": {"50 to 650 °C": "no growth of MoSi2, with solid SiO2 favoured"}, "°C": [100, 150, 200, 250, 300, 350, 400], "Mo in a cycle": [0, 0, 0.015, 0, 0, 0, 0], "Si in a cycle": [0, 0, 0.03, 0, 0, 0, 0], "Mo from the precursor alone": [0, 0, 0.01, 0.026, 0, 0, 0], "still_changing_in_the_last_cycle": "200 to 225 °C", "at_400_°C_where_the_cycles_give_no_growth": {"left_on_each_nm2": {"O*": 17, "Si*": 14, "SiO*": 0.8}}}, "optB88-vdW": {"outcomes": {"50 to 550 °C": "no growth of MoSi2, with solid SiO2 favoured", "575 to 650 °C": "self-limited growth, with solid SiO2 favoured"}, "°C": [100, 150, 200, 250, 300, 350, 400], "Mo in a cycle": [0, 0, 0.026, 0, 0, 0, 0], "Si in a cycle": [0, 0, 0.052, 0, 0, 0, 0], "Mo from the precursor alone": [0, 0, 0.026, 0, 0, 0, 0], "still_changing_in_the_last_cycle": "200 °C", "earlier_cycles_that_did_grow_where_the_last_doesn't,_if_ten_or_more": {"225 °C": 14}, "at_400_°C_where_the_cycles_give_no_growth": {"left_on_each_nm2": {"O*": 17, "Si*": 12, "SiO*": 0.93}}}, "RPBE": {"outcomes": {"50 to 425 °C": "no growth of MoSi2, with solid SiO2 favoured", "450 to 475 °C": "self-limited growth, with solid SiO2 favoured", "500 °C": "self-limited growth", "525 to 600 °C": "self-limited growth; a dose converts or removes nearly all of the main solid within reach, so the amounts may depend on that assumed depth", "625 to 650 °C": "etching; a dose converts or removes nearly all of the main solid within reach, so the amounts may depend on that assumed depth"}, "°C": [100, 150, 200, 250, 300, 350, 400], "Mo in a cycle": [0, 0, 0.014, 0, 0, 0, 0.019], "Si in a cycle": [0, 0, 0.029, 0, 0, 0, 0.037], "Mo from the precursor alone": [0, 0, 0.027, 0, 0, 0, -0.033], "still_changing_in_the_last_cycle": "175 to 200 °C", "earlier_cycles_that_did_grow_where_the_last_doesn't,_if_ten_or_more": {"225 °C": 12}, "where_the_layer_swings_from_cycle_to_cycle_so_that_the_last_ones'_mean_is_given": "400 to 450 °C", "at_400_°C_where_the_cycles_give_no_growth": {"left_on_each_nm2": {"O*": 14, "Si*": 14}}}, "rev-vdW-DF2, if every adsorbate crowds every other": {"50 °C": "no growth of MoSi2, with solid SiO2 favoured", "75 to 225 °C": "no growth of MoSi2", "250 to 550 °C": "no growth of MoSi2, with solid SiO2 favoured", "575 to 625 °C": "self-limited growth, with solid SiO2 favoured", "650 °C": "self-limited growth, with solid SiO2 favoured; a dose converts or removes nearly all of the main solid within reach, so the amounts may depend on that assumed depth"}, "rev-vdW-DF2, if a metal atom can join or leave the film with one halogen, as at a kink": {"50 to 550 °C": "no growth of MoSi2, with solid SiO2 favoured", "575 to 625 °C": "self-limited growth, with solid SiO2 favoured", "650 °C": "self-limited growth, with solid SiO2 favoured; a dose converts or removes nearly all of the main solid within reach, so the amounts may depend on that assumed depth"}}, "one_simulated_cycle": {"about": "Cycle 6 of rev-vdW-DF2's simulation at 575 °C, on each nm². Only the largest amounts are given.", "doses": [{"dose": "MoO2Cl2", "gases_given_off_less_taken_up": {"MoO2Cl2(g)": -0.54, "SiCl2(g)": 0.39, "MoO2Cl(g)": 0.3, "SiO(g)": 0.15}, "left_after_its_purge": {"O*": 17, "Si*": 14}, "change_in_solids": {"MoSi2(s)": 0.23}}, {"dose": "SiH4", "gases_given_off_less_taken_up": {"H2(g)": 2.7, "SiH4(g)": -1.3, "SiO(g)": 0.32}, "left_after_its_purge": {"O*": 16, "Si*": 15}, "change_in_solids": {}}]}, "simulated_window_up_to_400_°C": {"rev-vdW-DF2": "none", "r²SCAN+rVV10": "none", "optB88-vdW": "none", "RPBE": "none", "agreement": "No functional has one.", "rev-vdW-DF2, if every adsorbate crowds every other": "none", "rev-vdW-DF2, if a metal atom can join or leave the film with one halogen, as at a kink": "none"}}